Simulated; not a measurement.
{"formula": "MgTe2O5", "space_group": "Pbcn", "property": "relaxed structure and formation energy", "method": {"name": "r²SCAN", "program": "our DFT code", "known_error": "On oxides and halides in our tests, it missed measured formation enthalpies by 0.07 eV per atom and volumes by 1% on average. Its competing phases and elements may have used any of our builds. Put on one zero, their energies agreed within 0.13 meV per atom in nine of ten, but about one magnetic run in fifty ended in another state."}, "notes": ["A learned potential took the relaxation's first steps, and DFT finished it. No distortion of lower symmetry was looked for, except any that an order of spins or orbitals brings, so the crystal may be unstable against one.", "The values with spin–orbit coupling rest on a further run, with no atom moved. All the others leave it out. In our tests on six compounds, our DFT code and VASP differed by 0.01 eV per atom on average in the coupling's effect on the formation energy.", "The hull is built from a list of measured and predicted phases of these elements, in the same method. Most of those were relaxed by a learned potential and then loosely by DFT, which in a few left the potential's cell as it was.", "A label such as O1 counts that element's sites, in the structure's order.", "The formation energy is relative to hcp Mg, trigonal Te and O₂ molecules.", "Our list of phases has no other structure of this formula, so none was compared.", "The gap in r²SCAN is typically 20 to 30% too narrow, by our tests."], "values": {"formation_energy_eV_per_atom": -1.603, "energy_above_hull_meV_per_atom": 10, "cohesive_energy_eV_per_atom": 4.16, "band_gap_eV": 2.74, "gap_is_direct": true, "least_direct_gap_eV": 2.74, "density_g_per_cm3": 5.11, "volume_Å3_per_atom": 14.59, "magnetic_order": "none", "formation_energy_with_spin_orbit_eV_per_atom": -1.589, "band_gap_with_spin_orbit_eV": 2.69, "least_direct_gap_with_spin_orbit_eV": 2.69, "dimensions_of_bonding": 3, "is_polar": false, "nearest_neighbours_Å": {"Te–O": 1.86, "Mg–O": 2.08}, "neighbours": {"Mg": "6 O (2 at 2.08, 2 at 2.10 and 2 at 2.14 Å) [MgO₆ octahedron, angles 78 to 105°]", "Te": "4 O (3 at 1.86 to 2.00 and 1 at 2.40 Å)", "O1": "2 Te at 2.00 Å (121° apart)", "O2": "1 Te at 1.86 Å and 2 Mg at 2.08 and 2.10 Å", "O3": "2 Te at 1.87 and 2.40 Å and 1 Mg at 2.14 Å"}, "shortest_distances_of_other_pairs_Å": {"Mg–Mg": 3.24}, "lowest_mixture_of_other_formulas": [{"formula": "Mg2Te3O8", "space_group": "C2/c", "share_of_atoms": 0.812, "formation_energy_eV_per_atom": -1.742, "structure_is_from": "the Materials Project"}, {"formula": "TeO2", "space_group": "P4_32_12", "share_of_atoms": 0.188, "formation_energy_eV_per_atom": -1.056, "structure_is_from": "the Materials Project"}], "energy_above_that_mixture_meV_per_atom": 10}, "measured": ["Measured at 295 K: a = 7.239 Å, b = 10.658 Å and c = 5.988 Å (Weil, Acta Crystallographica E, 2005; COD 2207243). The relaxed volume is 1.1% larger. In the measured cell, the relaxed fractional coordinates put every atom within 0.02 Å of its measured place.", "Measured: volume 14.44 Å³/atom (295 K, diffraction)."], "structure": {"cell": {"a": 7.291, "b": 10.697, "c": 5.988}, "sites": [["Mg", "4c", 0, 0.0574, 0.25], ["Te", "8d", 0.1347, 0.3455, 0.009], ["O", "4c", 0, 0.4372, 0.25], ["O", "8d", 0.1485, 0.066, 0.5504], ["O", "8d", 0.1897, 0.2051, 0.1832]], "relaxed_in": "r²SCAN", "before_relaxation": {"source": "a measured one from the Crystallography Open Database", "space_group": "Pbcn", "cell": {"a": 7.239, "b": 10.658, "c": 5.988}, "sites": [["Mg", "4c", 0, 0.0567, 0.25], ["Te", "8d", 0.1334, 0.3454, 0.01], ["O", "4c", 0, 0.4375, 0.25], ["O", "8d", 0.1494, 0.0658, 0.5487], ["O", "8d", 0.1906, 0.2054, 0.1816]]}}, "notes_on_the_results": {"notes": ["Through its 6 O, Mg shares edges with 2 Mg and 2 Te, and corners with 4 Te. Through its 4 O, Te shares an edge with 1 Mg, and corners with 2 Mg and 3 Te (Te–O–Te 121 to 139°).", "The relaxed crystal is itself among the listed phases, one from the Materials Project, and the Materials Project or the COD lists a sample in its space group.", "No moments survive from a start with parallel spins.", "The band gap is direct, at Γ."]}, "run_times": {"relaxation_and_ground_state": ["The learned potential PET-MAD, first guess at the structure, which DFT may not use (32 atoms): 9 s on 4 vCPUs (AMD EPYC).", "Our DFT code, r²SCAN single point, 2 runs (32 atoms): 13 s (18 k-points) and 31 s (24 k-points, spin-polarised) on 4 vCPUs (AMD EPYC).", "Our DFT code, r²SCAN single point (32 atoms, 80 k-points): 8 s on 16 vCPUs (AMD EPYC).", "Our DFT code, r²SCAN relaxation (32 atoms, 24 k-points, 7 steps): 25 s on 16 vCPUs (Intel Xeon).", "Our DFT code, r²SCAN single point with band energies (32 atoms, 24 k-points, bands at 57 k-points): 12 s on 16 vCPUs (AMD EPYC).", "Our DFT code, r²SCAN single point with band energies (32 atoms, 24 k-points, bands at 4 k-points): 11 s on 4 vCPUs (AMD EPYC).", "Our DFT code, r²SCAN+SOC single point with band energies (32 atoms, 18 k-points, bands at 12 k-points): 18 s on 16 vCPUs (AMD EPYC).", "Together these used 21 vCPU-minutes."]}}